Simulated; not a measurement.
{"formula": "RbCdRhF6", "space_group": "Imma", "property": "refractive index and optical absorption", "method": {"name": "r²SCAN by independent particles, moved to HSE06's gap, without excitons, local fields, phonons or spin–orbit coupling", "program": "dft"}, "notes": ["If this gap lies between the filled and the empty d levels of Rh, excitations within that shell can absorb light far below it.", "The onsets share the error of HSE06's gap. In our tests on 13 compounds of Ru, Rh or Os without moments, to which it gave under 2.3 eV, HSE06's gap was always wider than the measured one, by 0.35 eV on average.", "The remaining notes are on the crystal's structure and ground state.", "In our tests on compounds of Rh, Ir, Pd, Pt or Au with oxygen or a halogen, the gap in r²SCAN was typically 30 to 50% narrower than HSE06's, which may itself be too wide."], "caution": "Some of these results are doubtful; see the notes after them.", "values": {"refractive_index_at_long_wavelengths": 1.57, "electronic_permittivity": 2.45, "refractive_index_at_589_nm": 1.59, "refractive_index_at_589_nm_by_polarisation": {"along a": 1.65, "along b": 1.56, "along c": 1.56}, "birefringence_at_long_wavelengths": 0.063, "birefringence_at_589_nm": 0.093, "abbe_number": 27, "onset_of_direct_absorption_at_1_per_μm_eV": 3.6, "onset_above_band_gap_eV": 0.19, "onset_of_direct_absorption_at_10_per_μm_eV": 3.92, "direct_absorption_at_589_nm_per_μm": 0, "efficiency_of_an_ideal_solar_cell_0.5_μm_thick_by_direct_absorption_percent": 0.8}, "structure": {"cell": {"a": 7.555, "b": 7.605, "c": 10.693}, "sites": [["Rb", "4e", 0, 0.25, 0.621], ["Cd", "4a", 0, 0, 0], ["Rh", "4c", 0.25, 0.25, 0.25], ["F", "4e", 0, 0.25, 0.3061], ["F", "4e", 0, 0.25, 0.9005], ["F", "16j", 0.2296, 0.0624, 0.1235]], "relaxed_in": "r²SCAN", "starting_structure": "a calculated one from the Alexandria database"}, "ground_state": {"method": "r²SCAN", "program": "dft", "energy_above_hull_meV_per_atom": 32, "magnetic_order": "none"}, "notes_on_the_results": {"notes": ["The shift to HSE06's gap, of 1.82 eV, is probably set by d or f levels. It would then be false for the other transitions, and this spectrum far from the real one.", "Every transition is moved up by 1.82 eV, which makes the least direct gap 3.41 eV, as in HSE06. That is also its band gap.", "The transition across r²SCAN's least direct gap, at Γ, is forbidden or nearly so: its Kane energy 2|p|²/m is under 0.01 eV. No transition at that point up to 3.0 eV higher has a mean Kane energy of 1 eV.", "Some polarisation reaches 1 per μm at 3.58 eV, and at 4.65 eV all of them do, a spread of 1.08 eV. By axis, it is first reached at 3.58 eV along a, 4.65 eV along b and 4.62 eV along c.", "Up to 10 eV, the mean ε₂, smoothed by 0.1 eV, has peaks of 1.0 at 4.1 eV, 0.78 at 6.8 eV, 1.3 at 7.4 eV and 3.0 at 8.7 eV.", "The shift exceeds the gap that it corrects, so the strength of the absorption near the edge is uncertain.", "Spin–orbit coupling, which is left out, narrows the band gap by 0.05 eV, and may move the onsets by as much."], "on_the_method": {"known_error": "In our test on pyrite, in which so large a shift was set by d levels, this method put the edge of absorption over 1 eV too high."}}, "run_times": {"this_property": ["HSE06 single point with band energies (18 atoms, 3×3×3 k-mesh, bands at 5 k-points): 25 s on 16 vCPUs (Intel Xeon).", "r²SCAN single point with independent-particle optics (18 atoms, 72 k-points, 36-point k-mesh for the optics, 160 bands, k·p interpolation between the k-points): 2.1 min on 4 vCPUs (Intel Xeon).", "r²SCAN single point with independent-particle optics (18 atoms, 72 k-points, 1 k-point for the optics, 38 empty bands): 28 s on 4 vCPUs (Intel Xeon).", "Together these used 17 vCPU-minutes."]}}